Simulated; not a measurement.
{"formula": "MgRh2Al", "space_group": "Fm-3m", "property": "Bader charges", "method": {"name": "r²SCAN, with Bader's analysis of the density", "program": "our DFT code", "known_error": "In our tests on over 100 crystals, our DFT code's and VASP's mean charges of an element differed by 0.01 e in the median, and by about 0.3 e at most, in perchlorates, where our DFT code's match a calculation with all the electrons."}, "notes": ["A Bader charge is not an oxidation state: in a salt it's usually smaller, and in an alloy it also counts how the atoms share the space.", "Our own script averages the atoms' charges, and gives any maximum of the density on a bond between two like atoms of a non-metal or metalloid to those atoms.", "Electrons between the atoms, as in an electride, count as an atom's unless the density has a maximum there."], "values": {"mean_charges_e": {"Mg": 1.6, "Rh": -1.74, "Al": 1.87}, "mean_basin_volumes_Å3": {"Mg": 4.8, "Rh": 22.1, "Al": 6.2}}, "structure": {"cell": {"a": 6.041}, "sites": [["Mg", "4a", 0, 0, 0], ["Rh", "8c", 0.25, 0.25, 0.25], ["Al", "4b", 0.5, 0.5, 0.5]], "relaxed_in": "r²SCAN", "starting_structure": "a calculated one from the Open Quantum Materials Database"}, "ground_state": {"method": "r²SCAN", "program": "our DFT code", "energy_above_hull_meV_per_atom": 0, "magnetic_order": "none"}, "run_times": {"this_property": ["Our DFT code, r²SCAN single point with Bader charges (4 atoms, 16×16×16 k-mesh): 7 s on 4 vCPUs (AMD EPYC)."]}}